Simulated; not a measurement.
{"material": "amorphous Si₂₁Se₇₉", "nominal_atomic_percent": {"Se": 79.0, "Si": 21.0}, "how_its_cells_were_made": "A learned potential (a NEP) cooled 6 melts of about 100 atoms (starting temperature 1200 K) at 0.7 K/ps, under 0.3 GPa, and another, PET-MAD, annealed them. VASP, in r²SCAN+rVV10 without spin, then relaxed each glass's atoms and volume at 0 K. The melts were cooled under a load, which was chosen to bring six trial glasses near their measured densities. So fast a quench leaves more disorder than a real glass has, and the composition may really crystallise or unmix.", "cell": "Number 5 of 6. One cell's values scatter about the glass's.", "atoms_in_the_cell": {"Se": 79, "Si": 21}, "structure": {"method": "A learned potential's quench, last relaxed in r²SCAN+rVV10 by our DFT code.", "cubic_cell_side_angstrom": 14.678, "positions_angstrom": {"Se": [[3.81, 4.86, 11.86], [7.06, 0.68, 14.45], [9.54, 3.66, 0.06], [13.87, 0.5, 7.06], [3.43, 5.23, 6.24], [8.2, 8.6, 2.36], [1.58, 6.71, 14.35], [12.6, 8.17, 2.13], [8.24, 2.05, 3.06], [1.59, 6.97, 2.82], [2.86, 2.81, 8.75], [10.79, 6.24, 5.28], [8.41, 13.44, 9.56], [0.67, 13.44, 10.04], [2.76, 4.89, 2.81], [0.16, 2.65, 0.97], [12.93, 5.4, 14.5], [2.96, 14.07, 7.04], [1.79, 1.53, 12.23], [3.8, 10.29, 7.11], [7.39, 3.39, 12.0], [10.64, 4.25, 3.98], [8.49, 13.0, 2.16], [14.22, 2.41, 12.17], [9.61, 7.06, 10.38], [10.51, 9.54, 7.2], [14.22, 2.36, 8.42], [7.0, 8.46, 7.03], [5.63, 10.79, 10.2], [7.38, 4.2, 5.97], [7.86, 6.81, 13.42], [0.3, 11.81, 6.63], [7.55, 0.37, 6.41], [5.29, 14.24, 2.88], [13.23, 1.38, 10.4], [3.69, 11.76, 13.23], [4.9, 8.28, 4.21], [14.13, 8.38, 5.58], [6.39, 6.96, 8.74], [1.98, 11.46, 9.88], [2.51, 5.09, 8.43], [4.89, 14.12, 10.92], [9.86, 0.82, 6.61], [3.59, 8.36, 11.68], [12.58, 3.15, 4.58], [14.31, 12.83, 13.28], [5.41, 10.93, 1.47], [14.1, 4.9, 4.01], [2.09, 13.96, 1.09], [0.23, 6.32, 11.18], [8.3, 5.68, 8.92], [2.89, 3.21, 13.33], [10.61, 10.55, 5.09], [11.35, 11.98, 11.48], [4.99, 7.54, 0.66], [11.9, 12.5, 5.41], [13.33, 8.95, 13.1], [10.11, 0.66, 12.2], [11.3, 6.86, 0.67], [5.23, 2.95, 8.65], [0.44, 10.58, 1.48], [3.1, 11.73, 4.02], [14.17, 7.69, 7.81], [11.2, 5.55, 7.46], [7.9, 6.26, 2.59], [10.7, 5.36, 11.55], [7.82, 12.28, 12.83], [13.46, 13.98, 2.19], [2.51, 9.72, 13.36], [11.47, 11.28, 0.59], [6.74, 11.41, 5.03], [1.67, 8.17, 4.83], [10.77, 14.44, 4.75], [8.4, 10.03, 8.11], [5.8, 4.03, 0.7], [10.99, 14.57, 14.24], [13.55, 5.44, 7.66], [1.33, 1.58, 4.06], [4.77, 2.14, 4.92]], "Si": [[6.75, 6.1, 0.61], [4.68, 10.4, 5.02], [0.6, 0.71, 2.08], [6.48, 12.3, 2.96], [6.7, 12.68, 10.87], [7.43, 2.9, 14.23], [7.05, 2.12, 5.03], [7.28, 0.26, 2.01], [3.88, 12.07, 10.99], [5.17, 3.74, 6.51], [8.92, 4.86, 12.89], [0.17, 12.77, 0.83], [13.17, 9.74, 0.57], [0.82, 13.73, 7.76], [9.45, 13.25, 11.58], [5.93, 8.86, 2.25], [2.53, 11.98, 6.22], [12.06, 12.66, 13.53], [14.24, 6.88, 13.31], [2.3, 6.54, 12.19], [0.9, 3.55, 2.95]]}}, "density": {"method": "The volume that VASP's r²SCAN+rVV10 gave after the learned potential's quench.", "known_error": "It was about 4% under the measured density in 32 chalcogenide glasses and films.", "g_per_cm3": 3.59}, "thermal_conductivity": {"method": "Calculated by the harmonic theory of Allen and Feldman, in r²SCAN+rVV10 without spin, by our plane-wave PAW DFT code. That relaxed the cell's atoms again at its volume, to 0.003 eV/Å, and found its force constants by perturbation theory, at 300 eV and Γ. They were interpolated to 4×4×4 wavevectors, with the long-ranged forces of the Born charges. A mode's diffusivity sums its couplings to the others by the heat flux, and we gave that sum's delta function a Gaussian's standard deviation of 0.42 meV, which is four spacings of the lower half of the modes. The modes have Bose–Einstein statistics, and the structure is frozen at every temperature. Anharmonicity, the long free paths of sound waves, any electrons' heat and a film's interfaces are left out.", "known_error": "It usually reads low, and it failed its check on changes. For about 35 chalcogenide glasses and films at room temperature, it gave a median of about 0.75 of the measured value, and 0.6 to 1.15 for eight in ten. Most bulk selenides read about 0.7, as did Ge₂Sb₂Te₅, the best-measured film, while one laboratory's films and two Te-rich glasses mostly read high. It followed the changes among bulk Ge–Ga–Se glasses, but among like tellurides it did worse than assuming none. Other temperatures are unchecked, and many such glasses soften or crystallise below 600 K.", "at_300_k_w_per_m_k": 0.123, "along_x_y_and_z_at_300_k_w_per_m_k": [0.104, 0.149, 0.114], "by_temperature_w_per_m_k": {"100 K": 0.106, "150 K": 0.113, "200 K": 0.118, "250 K": 0.121, "300 K": 0.123, "400 K": 0.125, "500 K": 0.126, "600 K": 0.126}}, "dielectric_response": {"method": "Perturbation theory in r²SCAN+rVV10 by our DFT code, on one shifted k-point, with the ions' part from the harmonic modes at Γ. One soft mode can dominate that part in a cell.", "known_error": "These weren't checked against measurements, and defect levels in a quenched cell's gap can inflate them. In 99 chalcogenide cells the electronic constant was a median 6% above that of a method in VASP, and the static one 9%.", "electronic_dielectric_constant": 5.03, "static_dielectric_constant": 6.06, "mean_born_charges_e": {"Se": -0.59, "Si": 2.21}}, "run_times": ["r²SCAN+rVV10 relaxation, perturbation theory with a field and Allen–Feldman sums in our DFT code (100 atoms): 1,091 s on 16 vCPUs (AMD EPYC)."]}